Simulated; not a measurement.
{"formula": "Rb3BiCl6", "space_group": "P2_1/c", "property": "relaxed structure and formation energy", "method": {"name": "r²SCAN+rVV10", "program": "dft"}, "notes": ["A learned potential took the relaxation's first steps, and DFT finished it. No distortion of lower symmetry was looked for, except any that an order of spins or orbitals brings, so the crystal may be unstable against one.", "The values with spin–orbit coupling rest on a further run, with no atom moved. All the others leave it out. In our tests on four compounds of Pb, formation energies lay 0.12 eV per atom below measured enthalpies on average without the coupling, and 0.03 below with it.", "The hull is built from a list of measured and predicted phases of these elements, in the same method. Most of those were relaxed by a learned potential and then loosely by DFT, which in a few left the potential's cell as it was.", "Without spin–orbit coupling, which lowers free atoms of Tl, Pb, Bi and Po, the cohesive energy is too high.", "A label such as Rb1 counts that element's sites, in the structure's order.", "The formation energy is relative to bcc Rb, rhombohedral Bi and Cl₂ molecules.", "Without spin–orbit coupling, the gap in r²SCAN+rVV10 of a compound of Pb, Bi or Po can be far wider than the real one, as it is in PbTe and Bi₂Te₃.", "With spin–orbit coupling a gap in r²SCAN+rVV10 is usually too narrow, so it needn't be nearer the real one than the gap without."], "structure": {"cell": {"a": 7.533, "b": 8.278, "c": 12.914, "beta": 122.96}, "sites": [["Rb", "2a", 0, 0, 0], ["Rb", "4e", 0.2103, 0.0832, 0.7446], ["Bi", "2d", 0.5, 0, 0.5], ["Cl", "4e", 0.1526, 0.1703, 0.4479], ["Cl", "4e", 0.2668, 0.7225, 0.4254], ["Cl", "4e", 0.403, 0.058, 0.2684]], "relaxed_in": "r²SCAN+rVV10", "before_relaxation": {"source": "a calculated one from the Open Quantum Materials Database", "space_group": "P2_1/c", "cell": {"a": 7.775, "b": 8.252, "c": 13.511, "beta": 124.51}, "sites": [["Rb", "2a", 0, 0, 0], ["Rb", "4e", 0.219, 0.0706, 0.7451], ["Bi", "2d", 0.5, 0, 0.5], ["Cl", "4e", 0.1611, 0.1799, 0.4443], ["Cl", "4e", 0.2565, 0.7258, 0.4252], ["Cl", "4e", 0.3983, 0.0552, 0.2732]]}}, "values": {"formation_energy_eV_per_atom": -1.913, "energy_above_hull_meV_per_atom": 20, "cohesive_energy_eV_per_atom": 3.2, "band_gap_eV": 4.56, "gap_is_direct": false, "least_direct_gap_eV": 4.59, "density_g_per_cm3": 3.33, "volume_Å3_per_atom": 33.78, "magnetic_order": "none", "formation_energy_with_spin_orbit_eV_per_atom": -1.868, "band_gap_with_spin_orbit_eV": 3.4, "least_direct_gap_with_spin_orbit_eV": 3.44, "dimensions_of_bonding": 3, "is_polar": false, "nearest_neighbours_Å": {"Bi–Cl": 2.71, "Rb–Cl": 3.16}, "neighbours": {"Rb1": "6 Cl (2 at 3.16, 2 at 3.17 and 2 at 3.24 Å) [RbCl₆ octahedron, angles 82 to 98°]", "Rb2": "8 Cl at 3.23 to 4.09 Å [1 more Cl at 4.68 Å]", "Bi": "6 Cl (2 at 2.71, 2 at 2.72 and 2 at 2.73 Å) [BiCl₆ octahedron]", "Cl1": "1 Bi at 2.72 Å and 4 Rb at 3.17 to 3.68 Å", "Cl2": "1 Bi at 2.73 Å and 4 Rb (3 at 3.24 to 3.43 and 1 at 4.09 Å)", "Cl3": "1 Bi at 2.71 Å and 3 Rb (1 at 3.16, 1 at 3.23 and 1 at 3.25 Å)"}, "lowest_mixture_of_other_formulas": [{"formula": "Rb2BiCl5", "space_group": "Pnma", "share_of_atoms": 0.8, "formation_energy_eV_per_atom": -1.843, "structure_is_from": "Alexandria"}, {"formula": "RbCl", "space_group": "Pm-3m", "share_of_atoms": 0.2, "formation_energy_eV_per_atom": -2.282, "structure_is_from": "the Materials Project"}], "energy_above_that_mixture_meV_per_atom": 18}, "measured": ["Measured on Rb3BiCl6 (phase not stated): density 3.24 g/cm³ (298 K, pycnometry)."], "notes_on_the_results": {"notes": ["The crystal lies 20 meV per atom above another structure of this formula, one built by analogy with a form of Rb₃TlCl₆, in space group P2_1/c too but with its atoms arranged differently. That structure has a formation energy of −1.933 eV per atom and 32.5 Å³ per atom, and is listed with 40 atoms in its primitive cell. On its own mesh of k-points, that structure's gap is 4.2 eV in r²SCAN+rVV10.", "The RbCl in the mixture lies 5 meV per atom below its usual form, which is in space group Fm-3m (COD 9009736).", "No moments survive from a start with parallel spins.", "The band gap is indirect, from the zone-boundary point k = (0, 0.5, 0.5) to the zone-boundary point k = (0.5, 0, 0). The least direct gap lies at the zone-boundary point k = (0.5, 0, 0). Here k is in the reciprocal axes of the conventional cell."], "on_the_method": {"known_error": "On compounds with a large volume per atom in our tests, it missed measured formation enthalpies by 0.06 eV per atom and volumes by 1.7% on average. Its competing phases and elements may have used any of our builds. Put on one zero, their energies agreed within 0.13 meV per atom in nine of ten, but about one magnetic run in fifty ended in another state."}}, "run_times": {"relaxation_and_ground_state": ["The learned potential PET-MAD, first guess at the structure, which DFT may not use (20 atoms): 11 s on 4 vCPUs (Intel Xeon).", "r²SCAN+rVV10 single point, 2 runs (20 atoms): 16 s (60 k-points) and 18 s (18 k-points, spin-polarised) on 16 vCPUs (Intel Xeon).", "r²SCAN+rVV10 single point (20 atoms, 12 k-points): 18 s on 4 vCPUs (Intel Xeon).", "r²SCAN+rVV10 relaxation (20 atoms, 18 k-points, 5 steps): 7 s on 16 vCPUs (AMD EPYC).", "r²SCAN+rVV10 single point with band energies, 2 runs (20 atoms, 18 k-points): 17 s (bands at 33 k-points) and 21 s (bands at 70 k-points) on 16 vCPUs (Intel Xeon).", "r²SCAN+rVV10+SOC single point with band energies, 2 runs (20 atoms, 12 k-points): 24 s (bands at 11 k-points) and 39 s (with a search for the band edges over many further k-points) on 16 vCPUs (Intel Xeon).", "Together these used 40 vCPU-minutes."]}}